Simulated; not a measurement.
{"formula": "Ba3Si2B6O16", "space_group": "P-1", "property": "Bader charges", "method": {"name": "r²SCAN, with Bader's analysis of the density", "program": "our DFT code", "known_error": "In our tests on over 100 crystals, our DFT code's and VASP's mean charges of an element differed by 0.01 e in the median, and by about 0.3 e at most, in perchlorates, where our DFT code's match a calculation with all the electrons."}, "notes": ["Sites are numbered by element in the order of the structure's list, and are given only where an element's atoms differ by 0.05 e or more.", "A Bader charge is not an oxidation state: in a salt it's usually smaller, and in an alloy it also counts how the atoms share the space.", "Our own script averages the atoms' charges, and gives any maximum of the density on a bond between two like atoms of a non-metal or metalloid to those atoms.", "The remaining notes are on the crystal's structure and ground state.", "The gap in r²SCAN is typically 20 to 30% too narrow, by our tests."], "structure": {"cell": {"a": 5.032, "b": 7.573, "c": 8.547, "alpha": 77.18, "beta": 77.73, "gamma": 87.36}, "sites": [["Ba", "1a", 0, 0, 0], ["Ba", "2i", 0.121, 0.5799, 0.7342], ["Si", "2i", 0.2594, 0.174, 0.5595], ["B", "2i", 0.3162, 0.7597, 0.296], ["B", "2i", 0.4688, 0.3046, 0.9755], ["B", "2i", 0.4784, 0.0914, 0.253], ["O", "2i", 0.028, 0.7263, 0.3884], ["O", "2i", 0.2001, 0.3242, 0.9944], ["O", "2i", 0.2789, 0.9723, 0.6723], ["O", "2i", 0.2847, 0.1785, 0.3665], ["O", "2i", 0.3555, 0.639, 0.1784], ["O", "2i", 0.3648, 0.9451, 0.2051], ["O", "2i", 0.4043, 0.7718, 0.8955], ["O", "2i", 0.4978, 0.7057, 0.415]], "relaxed_in": "r²SCAN", "starting_structure": "a measured one from the Crystallography Open Database"}, "values": {"mean_charges_e": {"Ba": 1.68, "Si": 3.33, "B": 2.44, "O": -1.64}, "charges_of_unlike_sites_e": {"O1": -1.66, "O2": -1.59, "O3": -1.65, "O4": -1.67, "O5": -1.64, "O6": -1.64, "O7": -1.63, "O8": -1.66}, "mean_basin_volumes_Å3": {"Ba": 23.1, "Si": 2.8, "B": 1.3, "O": 14.2}}, "ground_state": {"method": "r²SCAN", "program": "our DFT code", "energy_above_hull_meV_per_atom": 0, "magnetic_order": "none"}, "run_times": {"this_property": ["Our DFT code, r²SCAN single point with Bader charges (27 atoms, 140 k-points): 17 s on 16 vCPUs (AMD EPYC)."]}}